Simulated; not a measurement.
{"film": "RhAl", "face": "RhAl(110)", "precursor": "[RhCl(CO)2]2", "co_reactants": ["Al(C2H5)3"], "about": "A calculated cycle of thermal atomic layer deposition (ALD), in growth on one face of the film itself, so it says nothing of nucleation on another material. Its values are calculated, and use a measurement only where they say so. The precursor and the process may never have been tried, and volatility wasn't calculated. * marks an adsorbed species, (g) a gas and (s) a solid. Formulas show which atoms are joined, and no multiple bonds.", "caveat": "In rev-vdW-DF2's tests of this slab with Cl, CO and an adatom, a finer k-mesh than the energies' moved an energy of adsorption by up to 0.04 eV (2.3%), a wider cell (where the site was the same) by 0.009 eV (0.5%), and more held layers by 0.06 eV (3.7%), where the percentages are of those energies' mean size.", "series": ["Thermal ALD on RhAl(110) with Al(C2H5)3, in which the metal's precursor changes", "Thermal ALD on RhAl(110) from [RhCl(CO)2]2, in which the co-reactant changes", "Thermal ALD from [RhCl(CO)2]2 and Al(C2H5)3, in which the film or its face changes"], "conditions": "[RhCl(CO)2]2 at 10 Pa for 2 s, then Al(C2H5)3 at 100 Pa for 10 s, each followed by 5 s in vacuum. Single RhCl(CO)2 units are in equilibrium with larger molecules, which are taken to land as such units with no barrier. Single Al(C2H5)3 units are in equilibrium with larger molecules, which are taken to land as such units with no barrier.", "method": {"slab": "The slab was cut from the crystal at rev-vdW-DF2's lattice (a = 2.990 Å), and is 6.4 Å thick, with its lowest 50% of atoms held and Al and Rh outermost. In rev-vdW-DF2 it had the lowest surface energy of 8 endings of 5 low-index faces that aren't polar, each in its smallest cell, at chemical potentials midway between those of the film's equilibria with its two neighbouring solids.", "dft": "Plane-wave PAW DFT in our DFT code. Each adsorbed fragment and each step was calculated alone on a slab about 11 to 14 Å wide. Learned potentials proposed poses and paths, and rev-vdW-DF2 gave the structures and the adsorbates' harmonic vibrations. r²SCAN+rVV10, optB88-vdW and RPBE are single points on those. optB88-vdW is close kin to rev-vdW-DF2, so their agreement shows little. RPBE has no dispersion, and can leave a molecule unbound on those structures, which acts as a false barrier to its landing, so its kinetics means little for bulky precursors.", "network": "The steps were listed by rule: the loss of each ligand, the scissions of small fragments, chosen transfers of H and of ligands, and the ways to volatile products. A step outside that list may be faster. A metal complex or silane that any of our cycles doses is taken only in the pose in which it lands, even where a step makes it on the face. Some have a form that is lower by 0.2 to about 2 eV, so such a step can be far too slow. No step here joins C* to C2*, which can matter. The co-reactant by itself runs on all this cycle's steps, which depend on the precursor's ligands, so its own deposit, and whether growth counts as self-limited, can differ greatly between cycles on one face.", "rates": "Harmonic transition-state theory, on the adsorbates' own modes less a saddle's lowest, with those under 50 cm⁻¹ raised to that, and ideal gases with their full entropy. There's no tunnelling, and equivalent paths count once. Diffusion and a molecule's landing in its adsorbed state are assumed to have no barrier. An atom joins or leaves a solid, with no barrier, as a bare adatom. On a flat face a lone one usually lies well above the solid, so the last ligand may leave more easily at a real step or island. A metal atom can also do so with one of the face's O, as at a kink, and in a further run with one halogen. Either can give etching, which may or may not be real. Where DFT's layers of a compound film's own elements, or of Al or Zn, gather into islands, atoms also pass straight between those and the solids, which can speed etching as well as growth, though a step's values are a lone adatom's. Other atoms first have to leave theirs.", "simulation": "Our own mean-field rate equations, with 15 sites a nm² and nothing fitted to measurements, ran from the clean face for up to 100 cycles. Residues can go on building up for thousands, so even a growth that isn't marked as still changing may later fall, or stop. By-products never return, one with a metal, Si or B but no C or H leaves no faster than its vapour pressure in that functional allows (where it isn't also a reactant, and the calculated solids and 100 Pa of O2 can make it up; RPBE's is often many powers of ten above the others', and can give false etching), and the face keeps its structure. In a cycle, residues stay on top and block the face, and a solid that their chemical potentials favour is only noted. The precursor was also run by itself, on the steps that all its cycles on this face share, and once more with its metal's carbides, nitrides, oxides and phosphides free to grow and one atomic layer of the film within reach. Any carbon of its own can also become graphite, with no barrier, in a third such run, and in no other. In those three its own O, and its N except on a nitride, are crowded as its other fragments are. No other solid has a surface of its own, so the model can miss the growth of an oxide that ends a real window. The cycles ended sooner only where they repeated exactly, or were very slow to integrate. Any others are marked as still changing if their deposit varied by over 5% plus 0.005 atoms a nm² in the last 30, unless they swing. A swing's mean can depend on the time steps. The metal and each calculated compound of the film's two elements can grow, with no barrier to nucleation or to mixing, though a bare metal atom reaches a compound only through its pure solid, and one atomic layer of the earlier film can react in each cycle, or in the whole of a reactant's run by itself. Many windows rest on that depth. Bare foreign adatoms that are under 1e-20 a site name no solid, unless the face also holds islands of them, or bare carbon chains. A gas whose solids weren't calculated is assumed to have another halide's vapour pressure: RhCl3 takes RhI3's. In rev-vdW-DF2 at 300 °C, 37 pairs of one metal's like chlorides, bromides and iodides, of which at least one was under 100 Pa, differed by a mean 0.8 powers of ten (6% of the free energy of vaporisation), and Mo's and Rh's fluorides by up to 4.", "crowding": "A fragment's binding weakens as in DFT's layers of it, or of one with the same two or more atoms other than H, and steeply beyond the densest, which a small cell can make too sharp for a large ligand. Any other, and NH3, is raised by the layer's spreading pressure times its van der Waals footprint, and if it's volatile by at most its binding. Any attraction in DFT's layers is left out, unless single atoms gather into islands. A gas with a calculated vapour pressure counts as volatile above 1e-4 Pa, a sharp switch that can itself start or stop the growth. Only this cycle's own layers lend their curves, so another cycle on this face may crowd the same fragment differently. A molecule that may lie on top of the layer takes almost no room, so one that evaporates slowly can pile up past a layer. A metal complex's saddle is raised as its reactants are, and any other by the mean of its two sides. There are no hydrogen bonds between unlike species, so NH3 and H2O are hindered too much. In 5678 of our rev-vdW-DF2 calculations of a fragment or a saddle in a layer of another, made after this rule was chosen, the mean rise was 0.52 eV, and 0.80 eV by this rule, whose mean error was 0.50 eV (77% of the rises' mean size). 40% of those layers were of O, CO, Cl or F, and 75% on pure metals. A full layer can jam, since a step's products need their whole size in it, which can give a false lack of growth. Growth can be very sensitive to those sizes: making one residue 7% smaller cut one cycle's a hundredfold, and giving fragments that differ only in H their own sizes, in place of one, moved some onsets by over 200 K, in several functionals alike. The model also assumes that H crowds only H, that bare metal atoms crowd only each other, that a co-reactant's own O, N, halogen, Si, B, Al or Zn species crowd only each other (but for O beside a halide or oxide precursor), and that all the rest crowd each other. In DFT's layers those groups do crowd each other. The assumption stands in for a real layer's defects and for reactions on top of it, so the groups' amounts can add up to more than a real face holds. One further run has a single group."}, "checks_against_measurements": ["This model missed our pass mark against published processes (70% of each outcome right, and temperatures within 50 K, better than guessing their median and 75% in order). So did an earlier version, whose cases guided its changes. It ran at its own doses, on flat faces, and is fitted to no case, but wasn't built blind to any. Growth counted, self-limited or not, at any temperature that the paper tried, unless one foreign solid stayed favoured. The figures are rev-vdW-DF2's. Its new cases are too few for a pass. Of 6 processes that grew the metal, it grew it in 3, but all of those are just old cases with one more dose. In 6 that grew an oxide or a nitride, it grew no metal, but nothing else either. For 7 precursors, its temperatures of decomposition were a mean 219 K from the published ones (42% of the absolute temperature; +162 K with its sign), or 120 K (23%; +40 K) if their carbon can become graphite, against 85 K for guessing their median. Many of the published ones are only upper bounds, and one is disputed. On the old cases, which are no test of the changes, it grew the metal in 19 of the 24 that did (RPBE in 4, and rev-vdW-DF2 in 2 if every adsorbate crowds every other), and wrongly in 3 of the 11 that didn't. It was off by 78 K (16%; +58 K) in 18 lowest reported temperatures of growth, against 47 K for guessing, and by 267 K (50%; +255 K) in 8 of decomposition, or 126 K (24%; +37 K) with graphite, against 86 K. Temperatures outside 50 to 650 °C count as those ends, and without graphite 9 of the 15 precursors didn't decompose below 650 °C. Most of the processes that grew the metal burn the ligands of Ru, Rh or Ir, and none confirms the model's growth from a chloride, or of a silicide or an aluminide.", "Against the tabulated enthalpies of 26 whole reactions of 12 precursors (halides, carbonyls and RuO₄), for each molecule of precursor, the mean absolute error was 1.57 eV (47% of the mean size) in rev-vdW-DF2, 1.59 (47%) in r²SCAN+rVV10, 1.94 (57%) in optB88-vdW and 1.76 (52%) in RPBE. Every one was too far uphill in every method, so the methods' spread doesn't show this error. VASP repeated three of them in all but RPBE, and was a further 0.05 to 0.36 eV uphill (2% to 13% of the error). In rev-vdW-DF2, 93 differences between them of over 0.3 eV (5.1 on average) were 15% off, and 95% had the right sign. So rev-vdW-DF2 missed our pass mark (0.5 eV and 15%). For 3 that burn two precursors' ligands, the mean absolute error was 5.53 eV (8.9% of the mean size) in rev-vdW-DF2, 4.46 (7.1%) in r²SCAN+rVV10, 5.67 (9.1%) in optB88-vdW and 4.88 (7.8%) in RPBE. So rev-vdW-DF2 missed our pass mark (the same).", "Against 15 barriers of small molecules on Ru, Rh, Ir and NiAl, derived from measurements (three are those of functionals that match molecular beams, one of them RPBE), the mean absolute error was 0.41 eV (46% of the mean size) in rev-vdW-DF2, 0.50 (55%) in r²SCAN+rVV10, 0.35 (39%) in optB88-vdW and 0.16 (18%) in RPBE. On average rev-vdW-DF2 put the 7 from the gas 0.56 eV (77%) too low, the 5 splittings on the surface 0.29 eV (31%) too low and the 3 recombinations 0.28 eV (22%) too high. In rev-vdW-DF2, 29 differences between them of over 0.2 eV (0.87 on average) were 58% off, and 86% had the right sign. So rev-vdW-DF2 missed our pass mark (0.2 eV and 25%, with differences under 50% off and 85% right in sign). RPBE met it. Trends between faces are barely tested. No measured case had a halogen, a precursor or a large ligand, or was on Mo or a silicide.", "Against 9 binding energies of H, O and small molecules on Ru, Rh and Ir, derived from measurements, the mean absolute error was 0.33 eV (29% of the mean size) in rev-vdW-DF2, 0.49 (43%) in r²SCAN+rVV10, 0.33 (29%) in optB88-vdW and 0.29 (25%) in RPBE. In rev-vdW-DF2, all of them were too strong. RPBE's error is mostly that of NH₃ and two alkanes, which it binds too weakly or not at all. In rev-vdW-DF2, 7 differences between them of over 0.2 eV (0.61 on average) were 25% off, and 100% had the right sign. So rev-vdW-DF2 missed our pass mark (0.2 eV and 25%, with differences under 50% off and 85% right in sign). Trends between faces are barely tested. No measured case had a halogen, a precursor or a large ligand, or was on Mo or a compound."], "this_network": {"fragments": 56, "steps": {"with a saddle": 85, "with no saddle on their lowest proposed path": 3, "with an estimated top": 3, "dropped, since a fragment of theirs falls apart by itself": 1}, "layers": 15}, "how_steps_are_given": "Each functional's list is the reaction energy and the barrier (electronic, in eV), and log10 of the rate constant per second at 200, 300 and 400 °C. All are for the bare face, and count from reactants that lie apart, so crowding changes them. A rate is the constant times each reactant's coverage, and a landing's is for one site at its dose's pressure. The bonds and the prefactor are rev-vdW-DF2's, and the prefactor goes with the electronic barrier at 300 °C. The lists of fastest steps rank only scissions, chosen transfers and desorption, and not additions or most other reverse steps, which may be faster.", "cycle": {"simulation": "rev-vdW-DF2's at 200 °C", "outcome": "self-limited growth, with solid C favoured", "its last cycle's balance for each Rh atom, to two figures, without traces but with side reactions, which an endless supply of gas can make huge": "1.5 Al(C2H5)3(g) + 0.49 [RhCl(CO)2]2(g) → RhAl(s) + 0.14 Al(C2H5)2Cl(g) + 0.32 Al(C2H5)Cl2(g) + 0.073 AlCl3(g) + 2.8 C2H4(g) + 1.1 C2H6(g) + 2 CO(g) + 0.89 H2(g)", "route": "One closed route along that cycle's net flows, for one unit of RhAl. Others run beside it, so its net reaction needn't be the balance.", "net": {"reaction": "3/2 Al(C2H5)3(g) + 1/2 [RhCl(CO)2]2(g) → RhAl(s) + 1/2 Al(C2H5)Cl2(g) + 2 C2H4(g) + 2 C2H6(g) + 2 CO(g)", "electronic energy, and free energy at 200, 300 and 400 °C with each gas at 1 bar, in eV": {"rev-vdW-DF2": [-1.33, -4.3, -4.87, -5.43], "r²SCAN+rVV10": [-1.32, -4.29, -4.86, -5.42], "optB88-vdW": [-1.21, -4.18, -4.75, -5.31], "RPBE": [-1.61, -4.58, -5.16, -5.71]}, "agreement": "The functionals agree on the sign at 300 °C, where they differ by up to 0.41 eV, or 8% of its mean size.", "by_other_methods": {"about": "Enthalpy at 298 K, partly from measurement. The gases and the solid's free atoms are in each method, in Gaussians, with rev-vdW-DF2's vibrations. The atoms condense by their elements' measured enthalpies of sublimation (CRC Handbook, 2000), and a compound forms from its elements in rev-vdW-DF2. It has no spin–orbit coupling, whose lowering of a heavy atom would put deposition further downhill. No rate or simulation uses it. Against the tabulated enthalpies of 12 reductions of gaseous halides and oxides by H₂, the mean absolute error was 0.46 eV (20% of the mean size) in ωB97M-V, 0.55 (23%) in ωB97M(2) and 0.35 (15%) in CCSD(T). So ωB97M-V missed our pass mark (0.5 eV and 15%). On the 26 reactions by which the slabs' methods were checked, the mean absolute error was 0.72 eV (21% of the mean size) in ωB97M-V, 0.85 (25%) in ωB97M(2) and 0.32 (9.4%) in CCSD(T). On the 3 that burn ligands, the mean absolute error was 1.68 eV (2.7% of the mean size) in ωB97M-V, 1.68 (2.7%) in ωB97M(2) and 0.32 (2.1%) in CCSD(T) (on the 1 that gave a value). No scored case had Rh or Ir.", "enthalpy_at_25_°C_eV": {"ωB97M-V": -2.31, "ωB97M(2)": -1.79}}}, "doses": [{"dose": "[RhCl(CO)2]2", "sum": "1/2 [RhCl(CO)2]2(g) + 1/2 Al(C2H5)* → Rh(s) + 1/2 Al(C2H5)Cl2(g) + 2 CO(g)", "steps": [{"step": "[RhCl(CO)2]2(g) → 2 RhCl(CO)2*", "times": "1/2", "rev-vdW-DF2": [-4.29, 0.0, 3.6, 3.6, 3.5], "r²SCAN+rVV10": [-4.77, 0.0, 3.6, 3.6, 3.5], "optB88-vdW": [-4.15, 0.0, 3.6, 3.6, 3.5], "RPBE": [-1.92, 0.0, 3.6, 3.5, 2.6]}, {"step": "RhCl(CO)2* → Rh(CO)2* + Cl*, with no saddle by assumption", "note": "Many starts of RhCl(CO)2* fell apart as they relaxed on the learned potential PET-MAD, so the simulation lets it split and rejoin with no saddle, beside any path that has one. DFT didn't test that.", "reaction_energy_eV": {"rev-vdW-DF2": -0.73, "r²SCAN+rVV10": -0.78, "optB88-vdW": -0.73, "RPBE": -0.74}}, {"step": "Rh(CO)2* → Rh(CO)* + CO*", "rev-vdW-DF2": [0.37, 0.65, 6.3, 7.5, 8.4], "r²SCAN+rVV10": [0.34, 0.61, 6.8, 8.0, 8.8], "optB88-vdW": [0.32, 0.63, 6.5, 7.7, 8.5], "RPBE": [0.16, 0.62, 6.7, 7.8, 8.6], "bonds_at_the_saddle": "Rh–C 2.63 Å", "log10_prefactor": 13.3}, {"step": "Al(C2H5)* + Cl* → Al(C2H5)Cl*", "times": "1/2", "rev-vdW-DF2": [0.02, 0.11, 11.7, 11.9, 12.0], "r²SCAN+rVV10": [0.12, 0.16, 11.2, 11.5, 11.7], "optB88-vdW": [-0.05, 0.07, 12.1, 12.2, 12.3], "RPBE": [-0.01, 0.1, 11.7, 11.9, 12.1], "bonds_at_the_saddle": "Al–Cl 2.74 Å", "log10_prefactor": 12.8}, {"step": "Al(C2H5)Cl* + Cl* → Al(C2H5)Cl2*", "times": "1/2", "rev-vdW-DF2": [0.04, 0.13, 11.2, 11.4, 11.6], "r²SCAN+rVV10": [0.03, 0.16, 10.9, 11.2, 11.4], "optB88-vdW": [0.02, 0.11, 11.4, 11.6, 11.7], "RPBE": [0.08, 0.17, 10.8, 11.1, 11.3], "bonds_at_the_saddle": "Al–Cl 2.98 Å", "log10_prefactor": 12.6}, {"step": "Al(C2H5)Cl2* → Al(C2H5)Cl2(g)", "times": "1/2", "rev-vdW-DF2": [1.94, 1.94, -2.8, 0.6, 3.0], "r²SCAN+rVV10": [2.2, 2.2, -5.6, -1.6, 1.1], "optB88-vdW": [1.93, 1.93, -2.7, 0.7, 3.1], "RPBE": [0.75, 0.75, 9.9, 11.2, 12.0], "log10_prefactor": 17.7}, {"step": "Rh(CO)* → Rh* + CO*", "rev-vdW-DF2": [0.17, 0.42, 8.1, 8.8, 9.4], "r²SCAN+rVV10": [0.16, 0.38, 8.6, 9.2, 9.7], "optB88-vdW": [0.18, 0.46, 7.7, 8.5, 9.1], "RPBE": [0.15, 0.56, 6.6, 7.6, 8.4], "bonds_at_the_saddle": "Rh–C 2.50 Å", "log10_prefactor": 12.6}, {"step": "CO* → CO(g)", "times": "2", "rev-vdW-DF2": [1.88, 1.88, -3.6, -0.3, 2.0], "r²SCAN+rVV10": [2.06, 2.06, -5.5, -1.9, 0.7], "optB88-vdW": [1.81, 1.81, -2.9, 0.3, 2.5], "RPBE": [1.52, 1.52, 0.2, 2.9, 4.7], "log10_prefactor": 16.3}, {"step": "Rh* → Rh(s)", "reaction_energy_eV": {"rev-vdW-DF2": -1.04, "r²SCAN+rVV10": -1.07, "optB88-vdW": -0.93, "RPBE": -0.76}}]}, {"dose": "Al(C2H5)3", "sum": "Rh(s) + 3/2 Al(C2H5)3(g) → RhAl(s) + 1/2 Al(C2H5)* + 2 C2H4(g) + 2 C2H6(g)", "steps": [{"step": "Al(C2H5)3(g) → Al(C2H5)3*", "times": "3/2", "rev-vdW-DF2": [-1.74, 0.0, 4.9, 4.8, 4.8], "r²SCAN+rVV10": [-1.99, 0.0, 4.9, 4.8, 4.8], "optB88-vdW": [-1.72, 0.0, 4.9, 4.8, 4.8], "RPBE": [-0.16, 0.0, 0.1, -0.1, -0.2]}, {"step": "Al(C2H5)3* → Al(C2H5)2* + C2H5*", "times": "3/2", "rev-vdW-DF2": [-0.13, 10.1, 10.5, 10.8], "r²SCAN+rVV10": [-0.16, 0.14, 11.1, 11.4, 11.5], "optB88-vdW": [-0.06, 0.29, 9.5, 10.0, 10.4], "RPBE": [-0.29, 0.36, 8.8, 9.4, 9.9], "bonds_at_the_saddle": "Al–C 2.68 Å", "log10_prefactor": 12.6}, {"step": "Al(C2H5)2* → Al(C2H5)* + C2H5*", "times": "3/2", "rev-vdW-DF2": [-0.21, 0.2, 11.2, 11.5, 11.7], "r²SCAN+rVV10": [-0.13, 0.22, 10.9, 11.2, 11.5], "optB88-vdW": [-0.22, 0.16, 11.6, 11.8, 12.0], "RPBE": [-0.33, 0.22, 10.9, 11.2, 11.5], "bonds_at_the_saddle": "Al–C 2.61 Å", "log10_prefactor": 13.2}, {"step": "C2H5* → C2H4* + H*", "times": "2", "rev-vdW-DF2": [-0.51, 0.48, 8.2, 8.9, 9.3], "r²SCAN+rVV10": [-0.65, 0.41, 8.9, 9.5, 9.9], "optB88-vdW": [-0.4, 0.6, 6.9, 7.8, 8.5], "RPBE": [-0.33, 0.62, 6.6, 7.6, 8.3], "bonds_at_the_saddle": "C–H 1.35 Å", "log10_prefactor": 13.1}, {"step": "C2H4* → C2H4(g)", "times": "2", "rev-vdW-DF2": [1.1, 1.1, 5.1, 6.9, 8.2], "r²SCAN+rVV10": [1.27, 1.27, 3.3, 5.5, 7.0], "optB88-vdW": [1.03, 1.03, 5.8, 7.6, 8.8], "RPBE": [0.45, 0.45, 12.0, 12.7, 13.1], "log10_prefactor": 16.6}, {"step": "C2H5* + H* → C2H6*", "times": "2", "rev-vdW-DF2": [-0.31, 0.48, 7.7, 8.7, 9.3], "r²SCAN+rVV10": [-0.29, 0.49, 7.6, 8.6, 9.2], "optB88-vdW": [-0.4, 0.51, 7.5, 8.5, 9.1], "RPBE": [-0.58, 0.44, 8.1, 9.0, 9.6], "bonds_at_the_saddle": "C–H 1.64 Å", "log10_prefactor": 12.9}, {"step": "C2H6* → C2H6(g)", "times": "2", "rev-vdW-DF2": [0.25, 0.25, 11.8, 12.1, 12.3], "r²SCAN+rVV10": [0.31, 0.31, 11.2, 11.6, 11.9], "optB88-vdW": [0.29, 0.29, 11.4, 11.7, 12.0], "RPBE": [-0.17, 0.0, 13.0, 13.1, 13.1], "log10_prefactor": 14.3}, {"step": "Al(C2H5)Cl* → AlCl* + C2H5*", "rev-vdW-DF2": [0.09, 0.53, 7.1, 8.0, 8.6], "r²SCAN+rVV10": [0.07, 0.44, 8.0, 8.7, 9.2], "optB88-vdW": [0.15, 0.57, 6.7, 7.6, 8.3], "RPBE": [0.12, 0.7, 5.3, 6.5, 7.4], "bonds_at_the_saddle": "Al–C 2.59 Å", "log10_prefactor": 12.6}, {"step": "AlCl* → Al* + Cl*", "rev-vdW-DF2": [0.78, 0.94, 2.5, 4.2, 5.4], "r²SCAN+rVV10": [0.82, 1.05, 1.3, 3.3, 4.6], "optB88-vdW": [0.82, 0.96, 2.2, 4.0, 5.3], "RPBE": [1.17, 1.28, -1.1, 1.3, 2.9], "bonds_at_the_saddle": "Al–Cl 2.81 Å", "log10_prefactor": 12.5}, {"step": "Al(C2H5)* + Cl* → Al(C2H5)Cl*", "values": "as above"}, {"step": "Rh(s) + Al* → RhAl(s)", "reaction_energy_eV": {"rev-vdW-DF2": -1.54, "r²SCAN+rVV10": -1.76, "optB88-vdW": -1.51, "RPBE": -1.76}}]}]}, "competing_reactions": {"fastest_steps_of_each_reactant_and_ligand": {"RhCl(CO)2*": [{"step": "RhCl(CO)2* → Rh(CO)2* + Cl*, with no saddle by assumption", "values": "as above"}, {"step": "RhCl(CO)2* → Rh(CO)2* + Cl*", "note": "Its lowest proposed path had no saddle. Any further barrier is the height of a pose on that path over the lowest one.", "rev-vdW-DF2": [-0.73, 0.14, 12.1, 12.4, 12.7], "r²SCAN+rVV10": [-0.78, 0.1, 12.5, 12.8, 13.0], "optB88-vdW": [-0.73, 0.14, 12.1, 12.4, 12.7], "RPBE": [-0.74, 0.09, 12.5, 12.8, 13.0], "log10_prefactor": 13.6}, {"step": "Al(C2H5)2* + RhCl(CO)2* → Al(C2H5)2Cl* + Rh(CO)2*", "rev-vdW-DF2": [-0.8, 11.7, 12.2, 12.5], "r²SCAN+rVV10": [-0.75, 0.41, 9.9, 10.7, 11.2], "optB88-vdW": [-0.87, 0.1, 13.0, 13.1, 13.1], "RPBE": [-0.83, 0.02, 13.0, 13.1, 13.1], "bonds_at_the_saddle": "Rh–Cl 2.48 Å, Al–Cl 3.75 Å", "log10_prefactor": 14.3}, {"step": "RhCl(CO)2* → RhCl(CO)2(g)", "rev-vdW-DF2": [3.34, 3.34, -16.7, -10.6, -6.4], "r²SCAN+rVV10": [3.7, 3.7, -20.5, -13.8, -9.1], "optB88-vdW": [3.29, 3.29, -16.1, -10.2, -6.0], "RPBE": [1.86, 1.86, -1.0, 2.3, 4.6], "log10_prefactor": 18.7}], "Al(C2H5)3*": [{"step": "Al(C2H5)3* → Al(C2H5)2* + C2H5*", "values": "as above"}, {"step": "Al(C2H5)3* + RhCl(CO)2* → Al(C2H5)3Cl* + Rh(CO)2*", "rev-vdW-DF2": [-0.12, 0.37, 9.0, 9.7, 10.2], "r²SCAN+rVV10": [-0.06, 0.36, 9.1, 9.8, 10.3], "optB88-vdW": [-0.25, 0.31, 9.6, 10.2, 10.7], "RPBE": [-0.51, 0.38, 8.9, 9.6, 10.1], "bonds_at_the_saddle": "Rh–Cl 2.94 Å, Al–Cl 3.26 Å", "log10_prefactor": 13.0}, {"step": "Al(C2H5)3* → Al(C2H5)3(g)", "rev-vdW-DF2": [1.74, 1.74, 1.0, 4.1, 6.3], "r²SCAN+rVV10": [1.99, 1.99, -1.6, 2.0, 4.5], "optB88-vdW": [1.72, 1.72, 1.2, 4.3, 6.4], "RPBE": [0.16, 0.16, 13.0, 13.1, 13.1], "log10_prefactor": 19.4}], "CO*": [{"step": "CO* → CO(g)", "values": "as above"}, {"step": "CO* → C* + O*", "rev-vdW-DF2": [1.41, 2.69, -16.0, -11.1, -7.7], "r²SCAN+rVV10": [1.41, 2.88, -17.9, -12.7, -9.0], "optB88-vdW": [1.26, 2.67, -15.8, -10.9, -7.5], "RPBE": [1.98, 3.08, -20.1, -14.5, -10.6], "bonds_at_the_saddle": "C–O 1.78 Å", "log10_prefactor": 12.6}], "C2H5*": [{"step": "C2H5* → C2H4* + H*", "values": "as above"}, {"step": "C2H5* → CH3CH* + H*", "rev-vdW-DF2": [0.09, 0.55, 7.9, 8.7, 9.2], "r²SCAN+rVV10": [0.01, 0.5, 8.4, 9.1, 9.6], "optB88-vdW": [0.22, 0.67, 6.5, 7.6, 8.3], "RPBE": [0.26, 0.69, 6.4, 7.4, 8.2], "bonds_at_the_saddle": "C–H 1.68 Å", "log10_prefactor": 13.5}, {"step": "C2H5* → CH2* + CH3*", "rev-vdW-DF2": [0.54, 1.31, -1.1, 1.2, 2.9], "r²SCAN+rVV10": [0.39, 1.28, -0.8, 1.5, 3.1], "optB88-vdW": [0.66, 1.41, -2.1, 0.4, 2.2], "RPBE": [0.8, 1.5, -3.1, -0.4, 1.4], "bonds_at_the_saddle": "C–C 2.04 Å", "log10_prefactor": 12.8}]}, "the_precursor_alone": {"about": "One dose and purge of the precursor on the clean face at 400 °C, in rev-vdW-DF2's simulation.", "gases_given_off_less_taken_up_per_nm2": {"CO(g)": 350, "RhCl(CO)2(g)": -160, "Cl2(g)": 72, "AlCl3(g)": 7.5, "[RhCl(CO)2]2(g)": -5.4}, "left_on_each_nm2": {"Cl*": 7.8, "Rh*": 0.53}, "doubt": "For its gases to leave at 400 °C, the model's crowding has to weaken their binding: Cl2's by at least 2.0 eV. On a real face they may stay, or react in another way.", "one_of_its_routes": "RhCl(CO)2(g) → Rh(s) + 1/2 Cl2(g) + 2 CO(g)", "steps": [{"step": "RhCl(CO)2(g) → RhCl(CO)2*", "rev-vdW-DF2": [-3.34, 0.0, -1.6, 0.5, 2.0], "r²SCAN+rVV10": [-3.7, 0.0, -2.8, -0.5, 1.1], "optB88-vdW": [-3.29, 0.0, -1.8, 0.4, 1.8], "RPBE": [-1.86, 0.0, 1.5, 3.0, 3.6]}, {"step": "RhCl(CO)2* → RhCl(CO)* + CO*", "rev-vdW-DF2": [-0.68, 0.19, 11.0, 11.3, 11.6], "r²SCAN+rVV10": [-0.71, 0.21, 10.8, 11.2, 11.4], "optB88-vdW": [-0.7, 0.18, 11.1, 11.5, 11.7], "RPBE": [-0.82, 0.19, 11.0, 11.3, 11.6], "bonds_at_the_saddle": "Rh–C 2.32 Å", "log10_prefactor": 13.0}, {"step": "RhCl(CO)* → RhCl* + CO*", "rev-vdW-DF2": [0.57, 0.88, 3.8, 5.4, 6.5], "r²SCAN+rVV10": [0.54, 0.84, 4.2, 5.7, 6.8], "optB88-vdW": [0.56, 0.89, 3.6, 5.3, 6.4], "RPBE": [0.47, 0.93, 3.2, 4.9, 6.2], "bonds_at_the_saddle": "Rh–C 2.59 Å", "log10_prefactor": 13.1}, {"step": "RhCl* → Rh* + Cl*", "rev-vdW-DF2": [-0.08, 0.11, 11.4, 11.6, 11.8], "r²SCAN+rVV10": [-0.1, 0.11, 11.5, 11.7, 11.8], "optB88-vdW": [-0.09, 0.1, 11.5, 11.7, 11.8], "RPBE": [-0.07, 0.12, 11.4, 11.6, 11.7], "bonds_at_the_saddle": "Rh–Cl 2.81 Å", "log10_prefactor": 12.6}, {"step": "CO* → CO(g)", "times": "2", "values": "as above"}, {"step": "2 Cl* → Cl2(g)", "times": "1/2", "note": "No minimum was found for Cl2*, whose pieces stand for it.", "rev-vdW-DF2": [4.26, 4.26, -29.3, -21.6, -16.1], "r²SCAN+rVV10": [4.77, 4.77, -34.7, -26.0, -19.9], "optB88-vdW": [4.27, 4.27, -29.4, -21.6, -16.2], "RPBE": [3.41, 3.41, -20.3, -14.1, -9.8], "log10_prefactor": 15.9}, {"step": "Rh* → Rh(s)", "values": "as above"}]}, "by_thermodynamics": {"about": "Each reactant's most favourable overall reaction by itself or with the film, whatever its rate, among the calculated solids and this network's gases, by rev-vdW-DF2's free energy at 300 °C.", "[RhCl(CO)2]2": {"reaction": "10/3 RhAl(s) + [RhCl(CO)2]2(g) → 4/3 Al2O3(s) + 2/3 AlCl3(s) + 16/3 Rh(s) + 4 C(s)", "electronic energy, and free energy at 200, 300 and 400 °C with each gas at 1 bar, in eV": {"rev-vdW-DF2": [-11.15, -9.18, -8.78, -8.38], "r²SCAN+rVV10": [-11.87, -9.9, -9.5, -9.11], "optB88-vdW": [-11.95, -9.98, -9.58, -9.19], "RPBE": [-6.23, -4.26, -3.86, -3.46]}, "agreement": "The functionals agree on the sign at 300 °C, where they differ by up to 5.72 eV, or 72% of its mean size."}, "Al(C2H5)3": {"reaction": "Al(C2H5)3(g) → 1/4 Al4C3(s) + 3/2 C(s) + 15/4 CH4(g)", "electronic energy, and free energy at 200, 300 and 400 °C with each gas at 1 bar, in eV": {"rev-vdW-DF2": [-2.5, -4.0, -4.27, -4.53], "r²SCAN+rVV10": [-2.67, -4.17, -4.44, -4.7], "optB88-vdW": [-2.47, -3.97, -4.24, -4.5], "RPBE": [-2.22, -3.72, -3.99, -4.25]}, "agreement": "The functionals agree on the sign at 300 °C, where they differ by up to 0.45 eV, or 11% of its mean size."}}, "decomposition_in_the_gas": {"method": "Single points in Gaussian bases in our DFT code, on PBE0-D3(BJ) structures, for the single steps that a search with the learned potential OrbMol-v2 found likeliest. Saddles have transition-state theory's rates, and bonds that break without one a ceiling, from rejoining at every collision. The rates are for 10 Pa of the vapour in 100 Pa of N2, and are forward ones alone, so less is lost where the products rejoin. Surfaces, chains and routes of several steps aren't counted, and can be far faster. Against 5 measured rates of silanes' and aluminium alkyls' eliminations at high pressure, the rates were off by a mean factor of 18.1 in ωB97M-V, 19.8 in PBE0-D3(BJ) and 86.0 in r²SCAN-D4. As free-energy barriers, in ωB97M-V, 8 differences between them of over 0.2 eV (0.68 on average) were 29% off, and 100% had the right sign. So ωB97M-V missed our pass mark (tenfold, with differences under 50% off and 85% right in sign). No transition metal's rate was checked, nor the slowing at low pressure. These rates aren't in the simulation.", "[RhCl(CO)2]2": {"fastest_at_400_°C": "Rh2Cl2(CO)4 → Rh2Cl2(CO)3 + CO", "log10 of a ceiling on the calculated channels' forward rate per second at 200, 300 and 400 °C": {"ωB97M-V": [-3.2, 0.6, 3.3], "PBE0-D3(BJ)": [-6.4, -2.0, 1.1], "r²SCAN-D4": [-8.6, -3.8, -0.5], "ωB97M(2)": [-6.1, -1.8, 1.2]}, "notes_on_the_results": {"doubts": ["The splitting of Rh2Cl2(CO)4 isn't counted as decomposition. In ωB97M-V, under 0.1% of the formula units in 10 Pa are single RhCl(CO)2 at 100 °C, and 0.156% at 400 °C. The total lacks their reactions with each other, and the oligomers' own channels, but for a neutral ligand's loss."]}}, "Al(C2H5)3": {"fastest_at_400_°C": "Al(C2H5)3 → AlH(C2H5)2 + C2H4", "log10 of the calculated channels' forward rate per second at 200, 300 and 400 °C": {"ωB97M-V": [-1.5, 1.0, 2.8], "PBE0-D3(BJ)": [-0.8, 1.6, 3.3], "r²SCAN-D4": [0.5, 2.6, 4.2], "ωB97M(2)": [-2.0, 0.6, 2.4], "CCSD(T)": [-1.8, 0.8, 2.6]}}}}, "simulated_growth": {"about": "Simulated every 25 °C. Growth is the metal's atoms a nm² in the last cycle, and counts from 0.15. It's unlimited, as in chemical vapour deposition, if it's over 30 or if a dose of the precursor by itself still deposits over a quarter as much after 200 to 1,900 s of it, on the shared steps, which lack any traps or routes that this cycle's add. That deposit may then still be changing, by tenfold or more. What one reactant deposits otherwise is named at about that share, and etching is a net loss of the metal. Such rates assume an endless supply of gas. Self-limited growth needn't be saturated, since the cycle may clear the residues that stop a reactant by itself. A window is where growth is self-limited, the metal's share of the deposit is within 9 at.% of the film's, the precursor doesn't go on depositing with its residues, and no foreign solid is named. One is named only if it's favoured at the end of every dose (in unlimited growth, of the precursor's), among the elements and the incomplete set of compounds, nearly all binary, that were calculated. The face also has to hold over one atom a nm² of each of its foreign elements, even if only in whole ligands, so a solid may be favoured within a window too. Of several, the one that gains most for each of its atoms is named, though another may be more stable. Where the cycles swing, and no solid passes that test in all of them, one that passes it in over half of them is named. All four functionals put every checked deposition from a halide, a carbonyl or RuO4 too far uphill, by about half of its enthalpy's mean size, so a lack of growth, or etching, may be false even where they agree.", "doubt": "Any metal from the precursor by itself grows at this compound face's rates, though it would soon cover the face, so such growth may be false. The precursor's carbon has no sink in the model's main runs, so any that stays shuts the face, and limits the growth by assumption. A lack of deposition by the precursor alone, or a window's upper end, is therefore no sign that it's stable. In the other limit, if its carbon can also become graphite with no barrier, which may be too easy, the precursor alone first goes on depositing at 250 °C in rev-vdW-DF2. Only bare C atoms and chains become graphite, so any other fragments can jam the face, and delay that by over 100 K. RhCl3 (which is assumed to be as volatile as RhI3) leaves as fast as its vapour pressure in the model allows at 475 to 575 °C in rev-vdW-DF2; 550 to 650 °C in r²SCAN+rVV10; 525 to 600 °C in optB88-vdW. That rate is an upper bound, and the pressure can be several powers of ten off, so any etching, onset or end of growth there is unsure. In rev-vdW-DF2 at 350 to 375 °C a dose converts or removes nearly all of the main solid in the one layer within reach, so with a deeper reach it might go on.", "rev-vdW-DF2": {"outcomes": {"50 to 75 °C": "no growth of RhAl", "100 °C": "self-limited growth, with solid Al2O3 favoured", "125 to 300 °C": "self-limited growth, with solid C favoured", "325 °C": "unlimited growth, with solid C favoured", "350 to 375 °C": "unlimited growth, with solid C favoured; a dose converts or removes nearly all of the main solid within reach, so the amounts may depend on that assumed depth", "400 to 650 °C": "unlimited growth, with solid C favoured"}, "°C": [100, 150, 200, 250, 300, 350, 400], "Rh in a cycle": [1.1, 6.9, 17, 19, 27, 66, 100], "Al in a cycle": [1.1, 6.9, 17, 19, 28, 66, 100], "Rh from the precursor alone, with no sink for its carbon": [0, 0, 0.0068, 0.15, 1.6, 18, 150], "Rh from the precursor alone, if its residues can form solids, and its carbon graphite, with no barrier": [0, 0, 0.0068, 0.15, 1.6, 18, 150], "atoms from Al(C2H5)3 alone, in one dose after a long exposure of the clean face": [0, 0, 0.0085, 0.019, 0.011, 0.064, 0.18], "C left in broken ligands by its first dose": [0, 0, 0, 0, 0, 0, 0], "at_75_°C_where_the_cycles_give_no_growth": {"left_on_each_nm2": {"AlCl*": 6.8, "Rh(CO)2*": 3.4, "H*": 0.23, "Al*": 0.22}, "most_limiting_step": "Rh(CO)* → Rh* + CO*, in the dose and purge of Al(C2H5)3. Its barrier on the bare face is 0.42 eV. Made ten times faster both ways, it raises the growth a few cycles later from 0.13 to 0.39, the most of 25 tried that pile up no residue. Over the last 20 of 200 more cycles the mean growth is 0.39 with that haste, and 0.13 without. It makes a bare adatom, which real growth may not need."}}, "r²SCAN+rVV10": {"outcomes": {"50 to 75 °C": "no growth of RhAl", "100 to 125 °C": "self-limited growth, with solid Al2O3 favoured", "150 to 300 °C": "self-limited growth, with solid C favoured", "325 °C": "self-limited growth, off the film's composition, with solid C favoured; a dose converts or removes nearly all of the main solid within reach, so the amounts may depend on that assumed depth", "350 to 425 °C": "unlimited growth, off the film's composition, with solid C favoured; a dose converts or removes nearly all of the main solid within reach, so the amounts may depend on that assumed depth", "450 to 625 °C": "unlimited growth, off the film's composition, with solid C favoured", "650 °C": "unlimited growth, with solid C favoured"}, "°C": [100, 150, 200, 250, 300, 350, 400], "Rh in a cycle": [0.71, 10, 21, 26, 28, 32, 58], "Al in a cycle": [0.71, 10, 21, 26, 36, 68, 130], "Rh from the precursor alone, with no sink for its carbon": [0, 0.013, 0, 0.028, 0.18, 2.2, 21], "Rh from the precursor alone, if its residues can form solids, and its carbon graphite, with no barrier": [0, 0.013, 0, 0.028, 0.18, 2.2, 21], "atoms from Al(C2H5)3 alone, in one dose after a long exposure of the clean face": [0, 0, 0, 0.11, 0.69, 2.5, 5.9], "still_changing_in_the_last_cycle": "75 °C", "where_the_layer_swings_from_cycle_to_cycle_so_that_the_last_ones'_mean_is_given": "250 °C", "C left in broken ligands by its first dose": [0, 0, 0, 0, 0, 0, 0], "at_75_°C_where_the_cycles_give_no_growth": {"left_on_each_nm2": {"Rh(CO)2*": 3.4, "Al(C2H5)*": 3.0, "AlCl*": 2.5, "H*": 1.1}, "most_limiting_step": "The face is still slowly filling with Cl, of which the doses remove less than they bring."}}, "optB88-vdW": {"outcomes": {"50 °C": "no growth of RhAl", "75 °C": "self-limited growth, off the film's composition, with solid Al2O3 favoured", "100 to 150 °C": "self-limited growth, with solid C favoured", "175 to 250 °C": "self-limited growth, off the film's composition, with solid C favoured", "275 to 300 °C": "self-limited growth, with solid C favoured", "325 °C": "unlimited growth, with solid C favoured", "350 to 375 °C": "unlimited growth, with solid C favoured; a dose converts or removes nearly all of the main solid within reach, so the amounts may depend on that assumed depth", "400 to 650 °C": "unlimited growth, with solid C favoured"}, "°C": [100, 150, 200, 250, 300, 350, 400], "Rh in a cycle": [3.1, 12, 13, 13, 20, 37, 39], "Al in a cycle": [3.1, 12, 0.68, 7.6, 20, 37, 39], "Rh from the precursor alone, with no sink for its carbon": [0, 0, 0, 0.059, 0.81, 9.0, 70], "Rh from the precursor alone, if its residues can form solids, and its carbon graphite, with no barrier": [0, 0, 0, 0.059, 0.81, 9.0, 70], "still_changing_in_the_last_cycle": "125 °C", "C left in broken ligands by its first dose": [0, 0, 0, 0, 0, 0, 0], "at_50_°C_where_the_cycles_give_no_growth": {"left_on_each_nm2": {"Al(C2H5)*": 4.7, "Rh(CO)2*": 3.5}, "most_limiting_step": "Rh(CO)* → Rh* + CO*, in the dose and purge of Al(C2H5)3. Its barrier on the bare face is 0.46 eV. Made ten times faster both ways, it raises the growth a few cycles later from 0.029 to 0.082, the most of 17 tried that pile up no residue. Over the last 20 of 200 more cycles the mean growth is 0.082 with that haste, and 0.029 without. It makes a bare adatom, which real growth may not need."}}, "RPBE": {"outcomes": {"50 to 100 °C": "self-limited growth, off the film's composition", "125 to 200 °C": "self-limited growth, off the film's composition, with solid C favoured", "225 to 650 °C": "unlimited growth, off the film's composition, with solid C favoured"}, "°C": [100, 150, 200, 250, 300, 350, 400], "Rh in a cycle": [0.98, 0.56, 0.4, 0.35, 0.72, 1.8, 2.9], "Al in a cycle": [0, 0, 0, 0, 0, 0, 0], "Rh from the precursor alone, with no sink for its carbon": [0.018, 0, 0.045, 0.58, 5.1, 29, 100], "Rh from the precursor alone, if its residues can form solids, and its carbon graphite, with no barrier": [0.018, 0, 0.045, 0.58, 5.1, 29, 100], "still_changing_in_the_last_cycle": "125 to 325 °C", "C left in broken ligands by its first dose": [0, 0, 0, 0, 0, 0, 0]}, "rev-vdW-DF2, if every adsorbate crowds every other": {"50 °C": "no growth of RhAl, with solid AlCl3 favoured", "75 to 125 °C": "no growth of RhAl", "150 °C": "self-limited growth, off the film's composition, with solid C favoured", "175 to 250 °C": "no growth of RhAl, with solid C favoured", "275 to 650 °C": "unlimited growth, off the film's composition, with solid C favoured"}, "rev-vdW-DF2, if a metal atom can join or leave the film with one halogen, as at a kink": {"50 to 75 °C": "no growth of RhAl", "100 °C": "self-limited growth, with solid Al2O3 favoured", "125 to 300 °C": "self-limited growth, with solid C favoured", "325 °C": "unlimited growth, with solid C favoured", "350 to 375 °C": "unlimited growth, with solid C favoured; a dose converts or removes nearly all of the main solid within reach, so the amounts may depend on that assumed depth", "400 to 650 °C": "unlimited growth, with solid C favoured"}}, "one_simulated_cycle": {"about": "Cycle 8 of rev-vdW-DF2's simulation at 200 °C, on each nm². Only the largest amounts are given.", "doses": [{"dose": "[RhCl(CO)2]2", "gases_given_off_less_taken_up": {"CO(g)": 34, "[RhCl(CO)2]2(g)": -8.5, "Al(C2H5)Cl2(g)": 2.0, "C2H4(g)": 1.3, "AlCl3(g)": 1.2, "C2H6(g)": 0.74, "RhCl(CO)2(g)": -0.29}, "left_after_its_purge": {"C2*": 4.0, "AlCl3*": 2.8, "Cl*": 1.5, "Rh*": 0.092}, "change_in_solids": {"Rh(s)": 14, "RhAl(s)": 2.8}}, {"dose": "Al(C2H5)3", "gases_given_off_less_taken_up": {"C2H4(g)": 47, "Al(C2H5)3(g)": -26, "C2H6(g)": 19, "H2(g)": 15, "Al(C2H5)Cl2(g)": 3.5, "Al(C2H5)2Cl(g)": 2.2, "C2H2(g)": 0.56}, "left_after_its_purge": {"Al(C2H5)*": 4.4, "Al*": 4.0, "C2*": 4.0, "AlCl*": 0.45}, "change_in_solids": {"RhAl(s)": 14, "Rh(s)": -14, "Rh2Al5(s)": 0.024}}]}, "simulated_window_up_to_400_°C": {"rev-vdW-DF2": "none", "r²SCAN+rVV10": "none", "optB88-vdW": "none", "RPBE": "none", "agreement": "No functional has one.", "rev-vdW-DF2, if every adsorbate crowds every other": "none", "rev-vdW-DF2, if a metal atom can join or leave the film with one halogen, as at a kink": "none", "self-limited growth, without the window's other conditions": {"rev-vdW-DF2": "100 to 300 °C", "r²SCAN+rVV10": "100 to 325 °C", "optB88-vdW": "75 to 300 °C", "RPBE": "50 to 200 °C"}}}